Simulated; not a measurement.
{"formula": "Y3Co3Al", "space_group": "Cmcm", "property": "magnetic ground state among collinear orders", "method": {"name": "r²SCAN", "program": "dft", "known_error": "On metals of V to Ni other than oxides and halides in our tests, it told rightly whether a magnet has a net moment or is an antiferromagnet in 82 of 96, made strong magnets' net moments 14% too large on average, and gave moments to 13 of 22 that have no magnetic order. Its competing phases and elements may have used any of our builds. Put on one zero, their energies agreed within 0.13 meV per atom in nine of ten, but about one magnetic run in fifty ended in another state."}, "notes": ["The moments are spins alone, and a site's is that within a sphere whose radius is about 0.4 of its atom's shortest bond.", "A label such as Y1 counts that element's sites, in the structure's order.", "The polarisation is averaged over about 0.1 eV.", "Moments that are too large can reverse the polarisation's sign, as they do in iron.", "r²SCAN puts the magnetic metals Cr, Fe and Co too low in energy beside many of their compounds, so one that has been made can seem unstable, most of all where that element is among its competing phases.", "In our tests r²SCAN made most magnetic metals' net moments too large, a few by over half. A weak moment can be several times too large, and even a large one may not be real."], "caution": "Some of these results are doubtful; see the notes after them.", "values": {"magnetic_order": "ferromagnetic", "kind_of_order_is_decided_in_this_method": true, "net_moment_μB_per_formula_unit": 2.73, "magnetisation_T": 0.23, "site_moments_μB": {"Y1": -0.13, "Y2": -0.12, "Co1": 1.4, "Co2": 1.35}, "spin_polarisation_at_fermi_level_percent": 7, "list_of_orders": [{"order": "parallel spins", "energy_meV_per_magnetic_atom": 0}, {"order": "spins opposed in none of the Co2–Co2 pairs at 2.58 Å, none of the Co1–Co1 pairs at 4.24 Å and all of the Co2–Co2 pairs at 4.81 Å", "energy_meV_per_magnetic_atom": 13.3}, {"order": "spins opposed in none of the Co2–Co2 pairs at 2.58 Å, all of the Co1–Co1 pairs at 4.24 Å and half of the Co2–Co2 pairs at 4.81 Å", "energy_meV_per_magnetic_atom": 22}]}, "structure": {"cell": {"a": 4.238, "b": 10.191, "c": 12.651}, "sites": [["Y", "4c", 0, -0.012, 0.25], ["Y", "8f", 0, 0.2765, 0.1062], ["Co", "4c", 0, 0.6689, 0.25], ["Co", "8f", 0, 0.4325, 0.5864], ["Al", "4a", 0, 0, 0]], "relaxed_in": "r²SCAN", "starting_structure": "a calculated one from the Alexandria database"}, "ground_state": {"method": "r²SCAN", "program": "dft", "energy_above_hull_meV_per_atom": 7}, "notes_on_the_results": {"notes": ["By their coarse meshes of k-points, the list's energies can be several meV off.", "This is the lowest state found from 13 collinear starts. The list's distances and energies, per Co, are from rougher runs with fewer k-points, on the structure relaxed from parallel spins. With the two compared states relaxed and with the full k-points, the best other state lies 12.7 meV per Co higher. The list leaves out further states, from +42 up."]}}